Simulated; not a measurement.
{"formula": "K3Bi", "space_group": "P6_3/mmc", "property": "electronic permittivity and Born charges", "method": {"name": "HSE06 perturbation theory, with the ions held, on the structure from r²SCAN+rVV10", "program": "dft", "known_error": "In our tests of HSE06 on 19 crystals without moments, the electronic permittivity was typically 2% from the measured one, and at worst 35% too low."}, "notes": ["The indices and the reflectance, at normal incidence, hold well below the gap and above the vibrations, and the polarisability is by Clausius and Mossotti's relation. A single permittivity is a mean over directions, and the single index and the reflectance follow from the mean electronic permittivity. The principal indices are listed lowest first, and the birefringence is their spread.", "Tensors have x along a and y in the plane of a and b, and a Born tensor is that of the atom at its site's listed position, with a row for each direction of the field. An element's sites are numbered in the structure's order.", "The structure's stability wasn't tested in HSE06.", "The remaining notes are on the crystal's structure and ground state.", "The ground state's two gaps alone don't show whether spin–orbit coupling has inverted the bands.", "Without spin–orbit coupling, the gap in r²SCAN+rVV10 of a compound of Pb, Bi or Po can be far wider than the real one, as it is in PbTe and Bi₂Te₃.", "With spin–orbit coupling a gap in r²SCAN+rVV10 is usually too narrow, unless the bands are inverted, so it needn't be nearer the real one than the gap without."], "caution": "Some of these results are doubtful; see the notes after them.", "values": {"electronic_permittivity": 7.3, "refractive_index": 2.7, "principal_refractive_indices": [2.652, 2.652, 2.799], "birefringence": 0.148, "reflectance_below_the_gap": 0.211, "electronic_polarisability_Å3_per_formula_unit": 28.5, "electronic_permittivity_tensor": [[7.03, 0, 0], [0, 7.03, 0], [0, 0, 7.84]], "born_charges_e": [{"site": "K1", "mean": 0.84, "tensor": [[0.92, 0, 0], [0, 0.92, 0], [0, 0, 0.67]]}, {"site": "K2", "mean": 0.88, "tensor": [[0.82, 0, 0], [0, 0.82, 0], [0, 0, 1.0]]}, {"site": "Bi", "mean": -2.6, "tensor": [[-2.57, 0, 0], [0, -2.57, 0], [0, 0, -2.66]]}]}, "structure": {"cell": {"a": 6.127, "c": 10.858}, "sites": [["K", "2b", 0, 0, 0.25], ["K", "4f", "1/3", "2/3", 0.5827], ["Bi", "2c", "1/3", "2/3", 0.25]], "relaxed_in": "r²SCAN+rVV10", "starting_structure": "a measured one from the Crystallography Open Database"}, "ground_state": {"method": "r²SCAN+rVV10", "program": "dft", "energy_above_hull_meV_per_atom": 0, "magnetic_order": "none"}, "notes_on_the_results": {"notes": ["The DFT code puts the error of ε∞ from its k-points at 0.17, or 2.3% of its mean, which is within the 5% that we allow.", "Where the gap without exact exchange is narrow or closed, as it is here, HSE06's electronic permittivity can be far off.", "Spin–orbit coupling more than halves the gap in r²SCAN+rVV10, so these values, which leave it out, may be far off."]}, "run_times": {"this_property": ["HSE06 single point (8 atoms, 32 k-points): 16 s on 16 vCPUs (AMD EPYC).", "HSE06 DFPT permittivity and Born charges with their ground state (8 atoms, 32 k-points, 600-point non-uniform k-mesh for the field's response in a reduced basis, 2×2×2 k-mesh for the exact exchange in that response): 12 min on 32 vCPUs (AMD EPYC).", "Together these used 6.7 vCPU-hours."]}}